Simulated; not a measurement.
{"formula": "MnNi9Zn2", "space_group": "P4/mmm", "property": "relaxed structure and formation energy", "method": {"name": "r²SCAN", "program": "dft", "known_error": "On magnetic metals in our tests, it missed measured formation enthalpies by 0.08 eV per atom and volumes by 2% on average. Its competing phases and elements may have used any of our builds. Put on one zero, their energies agreed within 0.13 meV per atom in nine of ten, but about one magnetic run in fifty ended in another state."}, "notes": ["A learned potential took the relaxation's first steps, and DFT finished it. No distortion of lower symmetry was looked for, except any that an order of spins or orbitals brings, so the crystal may be unstable against one.", "The hull is built from a list of measured and predicted phases of these elements, in the same method. Most of those were relaxed by a learned potential and then loosely by DFT, which in a few left the potential's cell as it was.", "In our tests the cohesive energies of 22 transition metals missed by 0.4 eV per atom on average, and a compound carries its elements' errors in proportion.", "The states at the Fermi level are averaged over about 0.1 eV.", "A label such as Ni1 counts that element's sites, in the structure's order.", "The formation energy is relative to antiferromagnetic δ-Mn (lower in r²SCAN than its usual form), ferromagnetic fcc Ni and hcp Zn.", "Our list of phases has no other structure of this formula, so none was compared.", "r²SCAN can give a metal moments that are too large, or that the real one lacks, and can choose the wrong order."], "caution": "Some of these results are doubtful; see the notes after them.", "structure": {"cell": {"a": 3.542, "c": 10.563}, "sites": [["Mn", "1a", 0, 0, 0], ["Ni", "1c", 0.5, 0.5, 0], ["Ni", "2e", 0, 0.5, 0.5], ["Ni", "2h", 0.5, 0.5, 0.3331], ["Ni", "4i", 0, 0.5, 0.1673], ["Zn", "2g", 0, 0, 0.3346]], "relaxed_in": "r²SCAN", "before_relaxation": {"source": "a calculated one from the Alexandria database", "space_group": "P4/mmm", "cell": {"a": 3.578, "c": 10.674}, "sites": [["Mn", "1a", 0, 0, 0], ["Ni", "1c", 0.5, 0.5, 0], ["Ni", "2e", 0, 0.5, 0.5], ["Ni", "2h", 0.5, 0.5, 0.3322], ["Ni", "4i", 0, 0.5, 0.1653], ["Zn", "2g", 0, 0, 0.3338]]}}, "values": {"formation_energy_eV_per_atom": -0.134, "energy_above_hull_meV_per_atom": 18, "cohesive_energy_eV_per_atom": 4.14, "band_gap_eV": 0.0, "states_at_fermi_level_per_eV_per_atom": 0.69, "unenhanced_sommerfeld_coefficient_mJ_per_K2_per_mol_of_atoms": 1.62, "density_g_per_cm3": 8.95, "volume_Å3_per_atom": 11.04, "magnetic_order": "ferromagnetic", "kind_of_order_is_decided_in_this_method": false, "net_moment_μB_per_formula_unit": 7.93, "dimensions_of_bonding": 3, "is_polar": false, "nearest_neighbours_Å": {"Ni–Ni": 2.49, "Ni–Zn": 2.49, "Mn–Ni": 2.5}, "neighbours": {"Mn": "12 Ni at 2.50 Å [cuboctahedron]", "Ni1": "8 Ni at 2.50 Å and 4 Mn at 2.50 Å [cuboctahedron]", "Ni2": "4 Zn at 2.49 Å and 8 Ni at 2.50 Å [cuboctahedron]", "Ni3": "8 Ni (4 at 2.49 and 4 at 2.50 Å) and 4 Zn at 2.50 Å [cuboctahedron]", "Ni4": "8 Ni (2 at 2.49 and 6 at 2.50 Å), 2 Mn at 2.50 Å and 2 Zn at 2.50 Å [cuboctahedron]", "Zn": "12 Ni (4 at 2.49 and 8 at 2.50 Å) [cuboctahedron]"}, "shortest_distances_of_other_pairs_Å": {"Zn–Zn": 3.49, "Mn–Zn": 3.53, "Mn–Mn": 3.54}, "lowest_mixture_of_other_formulas": [{"formula": "MnNi3", "space_group": "Pm-3m", "share_of_atoms": 0.333, "formation_energy_eV_per_atom": -0.203, "structure_is_from": "the Materials Project"}, {"formula": "NiZn", "space_group": "P4/mmm", "share_of_atoms": 0.333, "formation_energy_eV_per_atom": -0.254, "structure_is_from": "the Materials Project"}, {"formula": "Ni", "share_of_atoms": 0.333}], "energy_above_that_mixture_meV_per_atom": 18}, "notes_on_the_results": {"notes": ["The relaxed crystal is itself among the listed phases, one from Alexandria.", "The magnetic order is undecided, since the lowest states are too close to rank with confidence."]}, "run_times": {"relaxation_and_ground_state": ["The learned potential PET-OMat, first guess at the structure, which DFT may not use (12 atoms): 11 s on 4 vCPUs (AMD EPYC).", "r²SCAN single point, 7 runs (12 atoms, spin-polarised): from 16 s (100 k-points) to 27 s (484 k-points, light settings) on 4 vCPUs (AMD EPYC), summing to 2.5 min.", "r²SCAN single point, 8 runs (spin-polarised): from 16 s (12 atoms, 726 k-points) to 2.8 min (48 atoms, 128 k-points, light settings) on 16 vCPUs (AMD EPYC), summing to 6.0 min.", "r²SCAN relaxation, 2 runs (spin-polarised): 15 s (12 atoms, 288 k-points, 6 steps) and 29 s (24 atoms, 144 k-points, 5 steps) on 16 vCPUs (AMD EPYC).", "r²SCAN single point, 2 runs (24 atoms, spin-polarised, light settings): 50 s (192 k-points) and 62 s (200 k-points) on 16 vCPUs (AMD EPYC).", "r²SCAN single point with band energies (12 atoms, 784 k-points, bands at 164 k-points, spin-polarised): 19 s on 16 vCPUs (AMD EPYC).", "Together these used 2.6 vCPU-hours."]}}